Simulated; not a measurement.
{"formula": "Ca3(PO4)2", "space_group": "R-3m", "property": "Seebeck coefficient against doping and temperature", "of": {"carriers": "electrons"}, "method": {"name": "Boltzmann equation at a constant relaxation time, on HSE06's bands with spin–orbit coupling", "program": "The DFT code and BoltzTraP2 26.3.1", "known_error": "In our only tests with gaps over 1 eV in r²SCAN, on three oxides and TiCoSb, whose gaps reach 2.2 eV, it fell short of all 14 measured coefficients, typically by a third. Our tests had bands that were fitted to HSE06's levels at fewer k-points."}, "notes": ["Each mass is that of one parabolic band with as many electrons and the same conductivity or Seebeck coefficient.", "The values without an axis are for grains of all orientations side by side.", "While one sign of carrier conducts, the coefficient depends on how the relaxation time changes with energy, and not on its length. The second set of values has scattering in proportion to the density of states, which in doped crystals missed measurements by more, nearly always falling short, and sometimes had the wrong sign.", "Doping only moves the Fermi level in the static crystal's bands, which is crude at 10²¹ per cm³. Phonon drag and polarons are left out, and whether the crystal can be so doped or so heated isn't calculated.", "The remaining notes are on the crystal's structure and ground state.", "The measured crystal that matches it was made under high pressure, and may be only metastable at normal pressure.", "A real form can lie above another if it is made at high pressure or temperature. DFT can also misrank two forms, as r²SCAN puts rutile above anatase, and hcp Co above bcc.", "The gap in r²SCAN is typically 20 to 30% too narrow, by our tests."], "caution": "Some of these results are doubtful; see the notes after them.", "structure": {"cell": {"a": 5.245, "c": 18.638}, "sites": [["Ca", "3a", 0, 0, 0], ["Ca", "6c", 0, 0, 0.2032], ["P", "6c", 0, 0, 0.4051], ["O", "6c", 0, 0, 0.3233], ["O", "18h", 0.1602, 0.8398, 0.567]], "relaxed_in": "r²SCAN", "starting_structure": "a measured one from the Crystallography Open Database"}, "values": {"net_doping_per_cm3": [1e+18, 1e+19, 1e+20, 1e+21], "seebeck_coefficient_microvolt_per_K": {"300 K": [-421, -233, -121, -59], "600 K": [-591, -397, -231, -110], "900 K": [-691, -494, -307, -152]}, "seebeck_coefficient_with_scattering_by_density_of_states_microvolt_per_K": {"300 K": [-360, -171, -10, -24], "600 K": [-466, -270, -91, -26], "900 K": [-546, -349, -161, -47]}, "seebeck_coefficient_by_axis_microvolt_per_K": {"a": {"300 K": [-420, -231, -116, -67], "600 K": [-591, -397, -234, -120], "900 K": [-698, -501, -315, -162]}, "c": {"300 K": [-425, -238, -132, -41], "600 K": [-590, -396, -226, -83], "900 K": [-672, -475, -286, -120]}}, "conductivity_over_relaxation_time_1e18_per_ohm_m_s": {"300 K": [0.052, 0.51, 4.1, 25], "600 K": [0.037, 0.36, 3.2, 23], "900 K": [0.028, 0.28, 2.7, 22]}, "conductivity_over_relaxation_time_by_axis_1e18_per_ohm_m_s": {"a": {"300 K": [0.056, 0.55, 4.3, 26], "600 K": [0.039, 0.39, 3.4, 25], "900 K": [0.031, 0.31, 2.9, 25]}, "c": {"300 K": [0.044, 0.43, 3.7, 22], "600 K": [0.032, 0.32, 2.9, 19], "900 K": [0.024, 0.24, 2.2, 16]}}, "fermi_level_above_the_conduction_band_bottom_eV": {"300 K": [-0.06, 0.01, 0.11, 0.25], "600 K": [-0.2, -0.08, 0.05, 0.24], "900 K": [-0.38, -0.21, -0.02, 0.21]}, "conductivity_mass_in_electron_masses": {"300 K": [0.54, 0.55, 0.69, 1.1], "600 K": [0.76, 0.77, 0.87, 1.2], "900 K": [0.99, 1.0, 1.0, 1.3]}, "seebeck_mass_in_electron_masses": {"300 K": [0.57, 0.59, 0.98, 2.0], "600 K": [1.1, 1.1, 1.3, 2.0], "900 K": [1.5, 1.5, 1.7, 2.1]}, "highest_power_factor_over_relaxation_time_1e10_W_per_m_K2_s": {"300 K": 11, "600 K": 29, "900 K": 51}, "doping_at_that_power_factor_per_cm3": {"300 K": 5e+20, "600 K": 8e+20, "900 K": 1e+21}, "seebeck_coefficient_at_that_power_factor_microvolt_per_K": {"300 K": -88, "600 K": -124, "900 K": -152}, "with_a_coefficient_of_at_least_100_microvolt_per_K": {"highest_power_factor_over_relaxation_time_1e10_W_per_m_K2_s": {"300 K": 9.9}, "doping_at_that_power_factor_per_cm3": {"300 K": 3e+20}, "seebeck_coefficient_at_that_power_factor_microvolt_per_K": {"300 K": -101}}, "gap_of_these_bands_eV": 7.48}, "ground_state": {"method": "r²SCAN", "program": "dft", "energy_above_hull_meV_per_atom": 15, "magnetic_order": "none"}, "notes_on_the_results": {"notes": ["HSE06's levels were calculated at every k-point. A rough fit to them, from r²SCAN's bands, served only to choose the first of those k-points.", "The bands have a gap of 7.48 eV, against a gap of 6.29 eV in r²SCAN with spin–orbit coupling.", "Within 0.3 eV of their bottom, the conduction bands have minima at Γ (one valley) and at the zone-boundary point k = (0, 0, 1.5) (one valley, shared by 2 bands, 0.14 eV higher). Here k is in the reciprocal axes of the conventional cell. Valleys with a barrier of under 15 meV between them count as one. Where two bands cross, the interpolation can make the crossing look like a valley.", "The sums count the calculated bands' states within 1.2 eV of the band edges, with BoltzTraP2's limit on the Fermi function's argument (fd._FD_XMAX) set to 60. For the second set, our script finds the mean squared velocity at each energy in bins of 0.005 meV, on up to eight randomly shifted k-meshes.", "BoltzTraP2 interpolated the bands from 106 k-points that symmetry leaves distinct, and misses further points near the edges by about 2 meV. As a check, the sums were repeated with those further points in the interpolation, with other random shifts. That changes the given tables of Seebeck coefficients and conductivities by 4% or less, with a coefficient's size taken as at least 86 μV/K and at most 500.", "The highest power factor is sought among the dopings of 10¹⁷ to 10²¹ per cm³ that give the coefficient the carriers' own sign, and leave the Fermi level within 0.5 eV of the gap. At 900 K it is still rising at one of those limits. At 300 K its coefficient is under 100 μV/K in size, so the carriers' own conduction of heat would leave a poor thermoelectric.", "The remaining notes are on the crystal's structure and ground state.", "The crystal lies 15 meV per atom above another structure of this formula, one from the Materials Project in space group R3."]}, "run_times": {"this_property": ["r²SCAN+SOC single point with band energies, 4 runs (13 atoms, 108 k-points): from 7 s (bands at 5 k-points) to 21 s (bands at 73 k-points) on 16 vCPUs (AMD EPYC), summing to 46 s.", "Gaussian-process model of a hybrid's correction to the bands, 5 runs: 2 to 4 s each on 4 vCPUs (AMD EPYC), summing to 12 s.", "HSE06+SOC single point with band energies, 7 runs (13 atoms, 25 k-points, light settings): from 74 s (bands at 8 k-points) to 5.2 min (bands at 112 k-points) on 16 vCPUs, summing to 15 min.", "BoltzTraP2, band interpolation and Boltzmann transport, 2 runs (13 atoms, 12 bands): 28 s (126 irreducible k-points) and 37 s (106 irreducible k-points) on 4 vCPUs.", "BoltzTraP2, band interpolation and search for valleys (13 atoms, 12 bands, 106 irreducible k-points): 5 s on 4 vCPUs (AMD EPYC).", "Together these used 4.3 vCPU-hours."]}}